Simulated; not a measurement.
{"formula": "Ba2PtAu3Ge4", "space_group": "P-4m2", "property": "plasma frequency and Fermi velocity", "method": {"name": "r²SCAN", "program": "The DFT code and BoltzTraP2 26.3.1", "known_error": "In our tests on 28 metals, its plasma frequencies missed the measured ones by 13% in the median and were mostly too high, most of all in the magnets Fe and FeSn, at 1.7 and 2.6 times the measured."}, "notes": ["BoltzTraP2 interpolated the bands from 594 irreducible k-points. The sums over the Fermi surface are at 300 K, without spin–orbit coupling. The plasma frequency is Drude's, unscreened. All electrons are taken to have one mean free path λ, which isn't calculated. Correlations that make electrons heavier are left out."], "values": {"plasma_frequency_eV": 4.59, "rms_fermi_velocity_1e5_m_per_s": 6.01, "resistivity_times_mean_free_path_1e-16_ohm_m2": 15.2, "lowest_plasma_frequency_eV": 2.82, "highest_plasma_frequency_eV": 5.26, "resistivity_times_mean_free_path_along_best_axis_1e-16_ohm_m2": 11.5, "resistivity_times_mean_free_path_along_worst_axis_1e-16_ohm_m2": 42.2}, "structure": {"cell": {"a": 4.623, "c": 10.472}, "sites": [["Ba", "2g", 0, 0.5, 0.25], ["Pt", "1a", 0, 0, 0], ["Au", "1b", 0.5, 0.5, 0], ["Au", "2g", 0, 0.5, 0.6255], ["Ge", "1c", 0.5, 0.5, 0.5], ["Ge", "1d", 0, 0, 0.5], ["Ge", "2g", 0, 0.5, 0.8851]], "relaxed_in": "r²SCAN", "starting_structure": "a calculated one from the Alexandria database"}, "ground_state": {"method": "r²SCAN", "program": "dft", "energy_above_hull_meV_per_atom": 55, "magnetic_order": "none"}, "notes_on_the_results": {"notes": ["The plasma frequency is 5.26 eV in the ab plane and 2.82 along c, with a root mean square of 4.59. On their own k-mesh, these sums have 0.50 states per eV and atom at the Fermi level.", "The resistivity times λ is 11.5 × 10⁻¹⁶ Ω m² in the ab plane and 42.2 along c, with a harmonic mean of 15.2."]}, "run_times": {"this_property": ["r²SCAN single point with band energies (10 atoms, 196 k-points, bands at 40 k-points): 30 s on 4 vCPUs (AMD EPYC).", "r²SCAN single point with band energies, 6 runs (10 atoms, 196 k-points): from 17 s (bands at 105 k-points) to 48 s (bands at 320 k-points) on 16 vCPUs (AMD EPYC), summing to 3.4 min.", "BoltzTraP2, band interpolation and Boltzmann transport, 4 runs (10 atoms): from 4 s (5 bands, 40 irreducible k-points) to 12 s (6 bands, 594 irreducible k-points) on 4 vCPUs (AMD EPYC), summing to 28 s.", "Together these used 59 vCPU-minutes."]}}